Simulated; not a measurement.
{"formula": "Sr8IrAg2", "space_group": "C2/m", "property": "Mössbauer parameters", "of": {"nucleus": "193Ir"}, "method": {"name": "r²SCAN+rVV10", "program": "dft", "known_error": "In our tests its isomer shifts missed 7 measured ones by 0.12 mm/s on average, of a range of 2.5, but none was in an alloy."}, "notes": ["The parameters are for atoms at rest. They are calculated with harder PAW data than usual. Velocities are for the γ ray of 73 keV.", "The hyperfine field rests on the calculated magnetic order, leaves out its orbital and dipolar parts, which can be as large, and isn't given as a value. It has hardly been tested at this nucleus, and may be several times off.", "The isomer shift is against Ir metal, from the density at the nucleus by a straight line that is fitted to the measured shifts of 7 sites. So few sites make the known error itself unsure, and five of them are complex ions, which we calculated in salts of our own choice. We have compared this nucleus's splitting with measurement in only one oxide, where they agreed.", "Spin–orbit coupling is left out, which can move the gradients at and beside Ir. In our tests it moved some heavy elements' by next to nothing, and Bi's in Bi₂Se₃ by over half."], "caution": "Some of these results are doubtful; see the notes after them.", "values": {"sites": {"Ir": {"isomer_shift_mm_per_s": 3.14, "quadrupole_splitting_mm_per_s": null, "contact_hyperfine_field_T": null}}}, "structure": {"cell": {"a": 14.589, "b": 7.989, "c": 8.174, "beta": 90.75}, "sites": [["Sr", "4i", 0.1945, 0, 0.1073], ["Sr", "4i", 0.296, 0, 0.6044], ["Sr", "8j", 0.0419, 0.2465, 0.757], ["Ir", "2a", 0, 0, 0], ["Ag", "4i", 0.094, 0, 0.4531]], "relaxed_in": "r²SCAN+rVV10", "starting_structure": "a calculated one from the Alexandria database"}, "ground_state": {"method": "r²SCAN+rVV10", "program": "dft", "energy_above_hull_meV_per_atom": 72, "magnetic_order": "ferromagnetic", "kind_of_order_is_decided_in_this_method": false}, "notes_on_the_results": {"notes": ["At Ir the quadrupole splitting comes out as 0.49 mm/s in size. That isn't given as a value, since a coarser mesh of k-points changes it by 0.12 mm/s.", "At Ir the calculation gives a contact hyperfine field of zero.", "The remaining notes are on the crystal's structure and ground state.", "The magnetic order is undecided, since no order with opposed spins was tried. DFT often gives a metal weak moments that the real one lacks, so this one's may not be real."]}, "run_times": {"this_property": ["r²SCAN+rVV10 single point with electric field gradients (11 atoms, 448 k-points, spin-polarised, 800 eV cutoff): 17 min on 16 vCPUs (AMD EPYC).", "r²SCAN+rVV10 single point with electric field gradients (11 atoms, 200 k-points, spin-polarised, 800 eV cutoff): 20 min on 32 vCPUs (AMD EPYC).", "Together these used 15 vCPU-hours."]}}